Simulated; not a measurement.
{"formula": "RbNb4Br11", "space_group": "Pmma", "property": "surface energy and band edges", "of": {"face": "(0 2 3)", "termination": "2 Br (out of Rb2Nb4Br16), with Br at 0.45 Å, 2 Br (out of Nb2Br2) at 1.57 Å, half a plane of Rb2Nb4Br16 at 1.96 Å, 2 Nb (out of Nb2Br2) at 2.20 Å, Br at 2.40 Å, Nb2Br2 at 3.56 Å, Rb2Nb4Br14 (out of Rb2Nb4Br16) at 3.87 Å and Nb2Br2 at 4.19 Å beneath it as cut"}, "method": {"name": "r²SCAN+rVV10 on a slab", "program": "dft"}, "notes": ["The cut isn't flat, but goes round some atoms.", "The cut breaks 6.4 Rb–Br (3.59 to 4.07 Å) and 1.8 Nb–Br (2.75 Å) bonds per nm², for the two new faces together.", "The slab is bare and stoichiometric. A learned potential (PET-OMat) chose its cut and starting positions, from which r²SCAN+rVV10 relaxed it, with its middle held."], "caution": "Some of these results are doubtful; see the notes after them.", "structure": {"cell": {"a": 16.929, "b": 7.262, "c": 6.933}, "sites": [["Rb", "2e", 0.25, 0, 0.499], ["Nb", "4g", 0, 0.2925, 0], ["Nb", "4j", 0.1392, 0.5, 0.1193], ["Br", "2f", 0.25, 0.5, 0.4174], ["Br", "4i", 0.0848, 0, 0.8563], ["Br", "4j", 0.0862, 0.5, 0.7732], ["Br", "4k", 0.25, 0.2616, 0.9802], ["Br", "8l", 0.0796, 0.2431, 0.3237]], "relaxed_in": "r²SCAN+rVV10", "starting_structure": "a calculated one from the Materials Project", "slab": {"atoms": 288, "thickness_A": 17.5, "surface_cell": {"a": 16.93, "b": 25.82, "gamma": 90.0}}}, "values": {"surface_energy_J_per_m2": null, "ionisation_energy_eV": null, "electron_affinity_eV": null}, "ground_state": {"method": "r²SCAN+rVV10", "program": "dft", "energy_above_hull_meV_per_atom": 3, "magnetic_order": "none"}, "notes_on_the_results": {"notes": ["More than 3.5 Å below the face, neighbouring atoms move 0.5 Å against each other as the slab relaxes, so it may no longer be a piece of this crystal. So its figures are unreliable, and none is given as a value.", "The remaining notes are on the crystal's structure and ground state.", "In r²SCAN+rVV10, a gap as narrow as this crystal's is often half the real one, or less."], "on_the_method": {"known_error": "None applies, since it gives no value."}}, "run_times": {"this_property": ["The learned potential PET-OMat, first guess at the structure, which DFT may not use (32 atoms): 7 s on 4 vCPUs (Intel Xeon).", "The learned potential PET-OMat, screening and relaxations of candidate slabs, 4 runs: from 7 s (at most 128 atoms) to 7.5 min (at most 128 atoms, 13 faces) on 16 vCPUs, summing to 17 min.", "r²SCAN+rVV10 relaxation in a fixed cell, 4 runs (cell with vacuum): from 54 s (96 atoms, 8 k-points, 5 steps) to 2.7 min (192 atoms, 2 k-points, 6 steps) on 16 vCPUs, summing to 6.4 min.", "r²SCAN+rVV10 relaxation in a fixed cell (288 atoms, 2 k-points, cell with vacuum, 7 steps): 7.9 min on 32 vCPUs (Intel Xeon).", "r²SCAN+rVV10 single point, 12 runs: from 20 s (64 atoms, 3 k-points, cell with vacuum) to 6.2 min (96 atoms, 24 k-points, cell with vacuum) on 16 vCPUs, summing to 20 min.", "r²SCAN+rVV10 single point (288 atoms, 4 k-points, cell with vacuum): 3.6 min on 32 vCPUs (AMD EPYC).", "r²SCAN+rVV10 single point with band energies, 3 runs: from 10 s (32 atoms, 24 k-points, bands at 1 k-point) to 2.0 min (96 atoms, 8 k-points, bands at 14 k-points, cell with vacuum) on 16 vCPUs, summing to 2.5 min.", "r²SCAN+rVV10 single point with band energies (288 atoms, 4 k-points, bands at 9 k-points, cell with vacuum): 14 min on 32 vCPUs (AMD EPYC).", "HSE06 single point with band energies (32 atoms, 12 k-points, bands at 2 k-points): 25 s on 32 vCPUs (AMD EPYC).", "HSE06 single point (64 atoms, 3 k-points, cell with vacuum): 2.7 min on 16 vCPUs (Intel Xeon).", "Together these used 27 vCPU-hours.", "These runs were for 4 cuts of its faces together."]}}